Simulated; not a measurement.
{"material": "amorphous SiO₂/largely crystalline HfO₂ with an oxide layer of 50% Al and 50% Mg", "family": "dipole layers between amorphous silica and largely crystalline hafnia", "design": {"dopant": "Al", "codopant": "Mg", "share": 50}, "added_cations_1e14_per_cm2": {"Al": 3.63, "Mg": 3.63}, "method": "Learned potentials made this structure. NEP89 quenched the two films, and PET-MAD relaxed them, and then, with every mass set to 25 u, melted the middle of the stack at 5000 K, held it at 3200 K for 4.5 ps, cooled it to 1400 K in 9 ps and then to 100 K, and relaxed it. r²SCAN at 500 eV (PAW, Γ point, dipole correction) then relaxed it for up to 12 steps, towards 0.12 eV/Å. Atoms tagged 0 stayed where the potentials put them, and those tagged 2 moved as one body. The undoped stacks' and crystalline oxides' values were calculated beforehand in the DFT code, with the same PAW files. A threshold shift is the vacuum step of a blank, which is the same stack with a layer of HfO₂, less this stack's.", "check_against_measurements": "This method missed its check: for six elements, differences between mean shifts were 0.32 V off, where 0.25 was allowed and predicting no change gives 0.44. That supports a large change's direction, and not its size. The other quantities are unchecked. Measured with Al alone, in other stacks: +40 mV for each 10¹⁴/cm² (Suarez-Segovia et al., IEEE Electron Device Letters), and +0.12 V for 0.56 nm of its oxide (Zheng et al., IEEE Transactions on Electron Devices, 2022).", "limits": "There is no silicon channel, gate metal or fixed charge, and the layer was put at the interface by hand. The potentials have no explicit long-range electrostatics. PET-MAD's energies favour large dipoles more than r²SCAN's do, so it probably exaggerates differences between layers. The slab's free faces can set its gap. The melt's height is fixed by an assumed volume for each oxide, which the added thickness mostly repeats.", "note": "This is one small glass. Its step scatters from glass to glass by 0.6 to 1.2 V, depending on the layer, so only the mean of many is a prediction. A state's shares are as the DFT code divides it among the atoms, and another division would give other shares.", "zero_of_the_shifts": "The blank only adds HfO₂ to HfO₂, which should shift nothing, yet its vacuum step lies 0.26 ± 0.05 V from that of the stack with no layer, for an unknown cause. So the zero of these shifts is unsure by about that much, and those from the blank were mostly more negative than the measured ones.", "threshold_shift_of_all_cells_V": {"mean": -0.264, "standard_error": 0.083, "cells": 128, "mean_from_the_stack_with_no_layer": 0.0}, "r2SCAN": {"vacuum_step_hafnia_less_silica_eV": -4.167, "slab_gap_eV": 1.813, "highest_filled_state_shares": {"O": 0.95, "Si": 0.04, "Hf": 0.0, "Al": 0.0, "Mg": 0.02}, "lowest_empty_state_shares": {"O": 0.4, "Si": 0.0, "Hf": 0.6, "Al": 0.0, "Mg": 0.0}, "threshold_shift_V": 2.647, "largest_force_left_eV_per_angstrom": 0.135, "dopants": {"Al": {"effective_coordination_number": 3.88, "oxygen_bond_angstrom": 1.762, "share_of_its_oxygens_on_Si": 0.62, "share_of_its_oxygens_on_Hf": 0.38}, "Mg": {"effective_coordination_number": 4.04, "oxygen_bond_angstrom": 2.015, "share_of_its_oxygens_on_Si": 0.74, "share_of_its_oxygens_on_Hf": 0.42}}, "Si_O_Si_bridges": 36, "oxygens_on_one_Si": 24, "O_O_bonds": 0}, "structure_from_the_learned_potentials": {"cell_angstrom": [10.5, 10.5, 28.0], "elements": "O Si O Si O O O Si O O Si Si O O Si Si O Si O Si O O O O O O Si O O Si Si O Si O O O O O O O O O Si O Si Si Si Si O O O O O O O O Si Si O O O O Si Si O O Si O O O O Si O O Hf O Hf O O O O O O O Hf Hf O Hf O O O O O O O O O O O Hf O Hf O O O Hf Hf O Hf O Hf O O O O Hf O O O O O Hf Hf Hf O Hf O Hf O O O O O Hf Hf O Hf Hf Hf O Hf O Hf O O Al O O O Al O Mg O O Mg O O Al Al Mg Mg O", "tags": "100110101110011100010110001110011100100000011001011110001000101100111110121121111111111222122111222222212111222122212121222111112221211222211122111111111111111111", "positions_angstrom": [[8.85, 4.503, 12.445], [8.084, 5.656, 6.434], [2.458, 1.23, 7.63], [9.771, 1.553, 15.746], [4.289, 6.404, 9.77], [4.621, 7.228, 5.339], [2.414, 3.038, 9.65], [8.967, 0.831, 7.018], [6.117, 8.697, 13.874], [6.334, 8.395, 10.578], [5.904, 3.176, 10.789], [7.81, 8.662, 6.635], [7.625, 8.585, 8.269], [2.996, 2.528, 13.753], [2.461, 7.89, 15.064], [6.762, 9.39, 9.401], [8.011, 5.58, 8.062], [2.859, 3.557, 5.601], [8.404, 7.239, 6.107], [9.947, 7.771, 14.554], [5.014, 1.647, 7.077], [3.56, 9.055, 10.587], [9.1, 2.026, 11.28], [6.356, 9.006, 6.004], [0.539, 3.223, 7.799], [4.599, 8.04, 7.802], [7.81, 5.508, 11.664], [9.508, 4.219, 9.943], [8.532, 6.454, 10.54], [5.016, 5.669, 5.753], [3.93, 6.607, 8.229], [7.442, 0.203, 10.15], [1.25, 7.387, 9.128], [4.81, 6.959, 12.44], [9.648, 1.973, 6.07], [4.716, 5.544, 7.331], [1.383, 0.438, 10.298], [10.43, 6.488, 8.786], [6.643, 5.344, 5.669], [5.637, 10.237, 8.592], [2.336, 6.854, 7.986], [2.965, 3.714, 7.212], [6.07, 1.26, 8.224], [6.72, 4.57, 10.937], [5.989, 7.146, 13.472], [10.417, 3.417, 6.28], [4.815, 8.59, 6.273], [2.544, 10.151, 11.184], [9.85, 0.458, 8.313], [9.631, 9.543, 10.619], [3.224, 9.268, 15.492], [0.86, 1.076, 15.854], [1.482, 7.115, 10.722], [3.967, 4.629, 5.006], [7.546, 1.38, 7.576], [0.984, 8.976, 8.878], [7.912, 0.964, 11.488], [3.644, 0.997, 6.488], [3.87, 9.921, 6.058], [9.304, 4.615, 6.049], [4.536, 3.355, 11.639], [1.226, 3.705, 5.297], [9.163, 5.647, 9.224], [9.792, 3.503, 11.395], [8.76, 9.914, 6.23], [3.258, 1.998, 5.241], [0.122, 10.16, 9.538], [7.992, 10.446, 12.749], [5.92, 2.467, 9.357], [0.696, 3.53, 12.097], [1.804, 9.494, 12.453], [2.073, 2.758, 8.165], [0.625, 6.333, 18.231], [3.086, 9.031, 21.172], [7.096, 10.214, 14.572], [8.512, 5.131, 18.936], [1.333, 7.917, 21.458], [3.311, 1.912, 17.103], [7.682, 7.106, 17.06], [3.144, 4.639, 18.484], [3.033, 7.034, 16.371], [8.502, 7.714, 19.307], [4.728, 2.384, 19.355], [1.258, 1.805, 19.221], [3.094, 0.98, 18.868], [4.562, 3.61, 17.581], [6.418, 2.352, 17.36], [10.084, 0.004, 22.56], [8.333, 4.102, 22.987], [4.832, 4.101, 22.994], [8.16, 4.424, 15.891], [8.335, 1.296, 22.935], [1.336, 9.356, 22.984], [5.127, 7.637, 18.695], [7.417, 6.74, 12.654], [6.206, 6.259, 14.808], [10.083, 9.031, 21.171], [8.332, 9.353, 22.986], [4.833, 6.544, 22.937], [3.085, 5.251, 22.562], [10.081, 1.254, 20.976], [3.086, 0.0, 22.563], [1.331, 6.545, 22.929], [8.274, 2.37, 19.378], [1.33, 1.297, 22.933], [9.89, 1.051, 18.854], [6.767, 6.508, 18.795], [9.595, 2.332, 17.244], [6.584, 0.002, 22.563], [3.086, 3.782, 21.172], [8.332, 2.666, 21.461], [8.035, 10.382, 18.801], [6.58, 3.782, 21.173], [3.085, 1.254, 20.981], [4.834, 9.352, 22.99], [2.22, 2.705, 15.502], [6.578, 6.505, 20.981], [5.727, 1.069, 14.424], [6.581, 9.033, 21.171], [10.248, 9.858, 17.793], [10.083, 6.504, 20.976], [8.332, 7.917, 21.46], [6.582, 5.25, 22.565], [2.036, 5.457, 17.119], [6.154, 4.845, 17.932], [8.37, 9.097, 17.247], [8.577, 0.442, 15.932], [4.455, 8.934, 17.282], [1.336, 4.103, 22.986], [3.085, 6.505, 20.979], [4.837, 1.295, 22.939], [3.564, 4.194, 15.98], [8.335, 6.542, 22.93], [4.638, 1.782, 12.952], [7.972, 3.649, 17.654], [10.085, 3.78, 21.171], [4.834, 7.914, 21.462], [1.335, 2.666, 21.459], [10.085, 5.251, 22.56], [9.625, 2.437, 14.472], [6.461, 1.089, 18.897], [2.66, 9.713, 18.037], [4.833, 2.664, 21.463], [6.582, 1.256, 20.979], [0.972, 4.244, 15.846], [9.728, 6.348, 19.19], [4.919, 10.359, 18.711], [6.38, 9.516, 16.622], [2.286, 7.126, 13.692], [4.659, 7.71, 10.844], [9.446, 6.271, 14.901], [9.784, 4.327, 14.47], [8.734, 8.653, 15.17], [3.487, 0.891, 11.7], [2.407, 2.927, 11.46], [0.808, 8.239, 15.435], [6.576, 1.992, 11.82], [1.381, 7.825, 12.299], [7.755, 6.103, 15.583], [8.592, 8.337, 11.625], [1.342, 9.826, 16.58], [10.166, 7.856, 12.962]]}, "structure_after_r2SCAN": {"cell_angstrom": [10.5, 10.5, 28.0], "elements": "O Si O Si O O O Si O O Si Si O O Si Si O Si O Si O O O O O O Si O O Si Si O Si O O O O O O O O O Si O Si Si Si Si O O O O O O O O Si Si O O O O Si Si O O Si O O O O Si O O Hf O Hf O O O O O O O Hf Hf O Hf O O O O O O O O O O O Hf O Hf O O O Hf Hf O Hf O Hf O O O O Hf O O O O O Hf Hf Hf O Hf O Hf O O O O O Hf Hf O Hf Hf Hf O Hf O Hf O O Al O O O Al O Mg O O Mg O O Al Al Mg Mg O", "tags": "100110101110011100010110001110011100100000011001011110001000101100111110121121111111111222122111222222212111222122212121222111112221211222211122111111111111111111", "positions_angstrom": [[8.64, 4.473, 12.41], [8.084, 5.656, 6.434], [2.458, 1.23, 7.63], [9.364, 1.412, 15.675], [4.295, 6.376, 9.762], [4.621, 7.228, 5.339], [2.344, 3.016, 9.679], [8.967, 0.831, 7.018], [5.962, 8.507, 14.101], [6.299, 8.418, 10.573], [5.771, 3.179, 10.765], [7.81, 8.662, 6.635], [7.625, 8.585, 8.269], [2.72, 2.404, 13.591], [2.181, 7.644, 15.05], [6.754, 9.394, 9.379], [8.011, 5.58, 8.062], [2.859, 3.557, 5.601], [8.404, 7.239, 6.107], [9.65, 7.597, 14.514], [5.014, 1.647, 7.077], [3.441, 9.005, 10.432], [9.002, 2.02, 11.309], [6.356, 9.006, 6.004], [0.539, 3.223, 7.799], [4.599, 8.04, 7.802], [7.651, 5.509, 11.602], [9.467, 4.214, 9.943], [8.466, 6.427, 10.524], [5.016, 5.669, 5.753], [3.93, 6.607, 8.229], [7.427, 0.214, 10.131], [1.25, 7.388, 9.116], [4.593, 7.076, 12.383], [9.648, 1.973, 6.07], [4.716, 5.544, 7.331], [1.31, 0.411, 10.358], [10.43, 6.488, 8.786], [6.643, 5.344, 5.669], [5.637, 10.237, 8.592], [2.336, 6.854, 7.986], [2.965, 3.714, 7.212], [6.07, 1.26, 8.224], [6.564, 4.585, 10.879], [5.775, 7.056, 13.41], [10.417, 3.417, 6.28], [4.815, 8.59, 6.273], [2.48, 10.066, 11.155], [9.85, 0.458, 8.313], [9.589, 9.47, 10.589], [2.942, 9.016, 15.486], [0.43, 0.881, 15.715], [1.425, 7.066, 10.712], [3.967, 4.629, 5.006], [7.546, 1.38, 7.576], [0.984, 8.976, 8.878], [7.781, 0.995, 11.475], [3.644, 0.997, 6.488], [3.87, 9.921, 6.058], [9.304, 4.615, 6.049], [4.402, 3.351, 11.615], [1.226, 3.705, 5.297], [9.158, 5.652, 9.21], [9.652, 3.509, 11.398], [8.76, 9.914, 6.23], [3.258, 1.998, 5.241], [0.085, 10.137, 9.534], [7.806, 10.418, 12.708], [5.871, 2.454, 9.357], [0.51, 3.584, 12.201], [1.771, 9.373, 12.438], [2.073, 2.758, 8.165], [0.17, 6.026, 18.125], [2.565, 8.645, 21.017], [6.905, 10.155, 14.439], [7.992, 4.831, 18.807], [0.813, 7.531, 21.303], [2.838, 1.627, 16.923], [7.125, 6.902, 16.903], [2.67, 4.318, 18.371], [2.698, 6.78, 16.383], [8.029, 7.386, 19.152], [4.24, 2.05, 19.196], [0.768, 1.593, 19.143], [2.584, 0.741, 18.726], [4.1, 3.292, 17.461], [5.926, 2.042, 17.216], [9.564, -0.382, 22.405], [7.812, 3.716, 22.832], [4.311, 3.715, 22.839], [7.778, 4.214, 15.823], [7.815, 0.91, 22.78], [0.815, 8.97, 22.829], [4.606, 7.32, 18.722], [7.216, 6.74, 12.577], [5.888, 5.943, 14.575], [9.562, 8.645, 21.016], [7.812, 8.967, 22.831], [4.313, 6.158, 22.782], [2.564, 4.865, 22.408], [9.56, 0.868, 20.821], [2.565, -0.386, 22.408], [0.81, 6.159, 22.774], [7.739, 2.056, 19.216], [0.809, 0.911, 22.778], [9.409, 0.815, 18.72], [6.264, 6.21, 18.639], [9.222, 2.194, 17.164], [6.063, -0.384, 22.408], [2.566, 3.396, 21.017], [7.811, 2.28, 21.306], [7.681, 10.083, 18.847], [6.059, 3.396, 21.018], [2.565, 0.868, 20.826], [4.314, 8.966, 22.835], [1.832, 2.492, 15.292], [6.058, 6.119, 20.826], [5.491, 0.948, 14.389], [6.061, 8.647, 21.016], [9.83, 9.624, 17.708], [9.563, 6.118, 20.821], [7.812, 7.531, 21.305], [6.062, 4.864, 22.41], [1.618, 5.191, 17.013], [5.658, 4.562, 17.778], [7.945, 8.84, 17.232], [8.152, 0.324, 15.968], [3.969, 8.676, 17.327], [0.816, 3.717, 22.831], [2.564, 6.119, 20.824], [4.316, 0.909, 22.784], [3.146, 3.951, 15.865], [7.814, 6.156, 22.775], [4.482, 1.764, 12.908], [7.464, 3.351, 17.524], [9.564, 3.394, 21.016], [4.313, 7.528, 21.306], [0.815, 2.28, 21.304], [9.564, 4.865, 22.404], [9.14, 2.262, 14.388], [5.981, 0.623, 18.637], [2.144, 9.458, 17.942], [4.312, 2.278, 21.308], [6.062, 0.87, 20.824], [0.578, 4.012, 15.693], [9.242, 6.005, 19.038], [4.315, 10.039, 18.822], [5.961, 9.489, 16.961], [2.047, 6.915, 13.662], [4.59, 7.748, 10.759], [9.058, 6.119, 14.827], [9.445, 4.161, 14.362], [8.528, 8.559, 15.195], [3.561, 0.682, 11.702], [2.279, 3.18, 11.494], [0.529, 7.953, 15.416], [6.458, 2.011, 11.821], [1.228, 7.744, 12.279], [7.369, 5.866, 15.465], [8.479, 8.277, 11.514], [0.879, 9.617, 16.455], [9.975, 7.773, 12.949]]}, "run_times": ["melt and quench of 2 cells with the learned potential PET-MAD, 64 runs (162 atoms): 2,383 to 5,736 s each on 4 vCPUs (AMD EPYC, Intel Xeon).", "r²SCAN relaxation, 128 runs (162 atoms): 90 to 1,083 s each on 16 vCPUs (AMD EPYC, Intel Xeon).", "HSE06 single point, 4 runs (162 atoms): 473 to 665 s each on 16 vCPUs (AMD EPYC, Intel Xeon)."]}